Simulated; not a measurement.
{"formula": "SrAg", "space_group": "Pnma", "property": "Bader charges", "method": {"name": "r²SCAN, with Bader's analysis of the density", "program": "our DFT code", "known_error": "In our tests on over 100 crystals, our DFT code's and VASP's mean charges of an element differed by 0.01 e in the median, and by about 0.3 e at most, in perchlorates, where our DFT code's match a calculation with all the electrons."}, "notes": ["A Bader charge is not an oxidation state: in a salt it's usually smaller, and in an alloy it also counts how the atoms share the space.", "Our own script averages the atoms' charges, and gives any maximum of the density on a bond between two like atoms of a non-metal or metalloid to those atoms.", "Electrons between the atoms, as in an electride, count as an atom's unless the density has a maximum there.", "The remaining notes are on the crystal's structure and ground state.", "A crystal with this formula and space group has been made, but this one began from another, predicted structure, and needn't have the same arrangement of atoms."], "structure": {"cell": {"a": 8.315, "b": 4.772, "c": 6.367}, "sites": [["Sr", "4c", 0.1805, 0.25, 0.1309], ["Ag", "4c", 0.0336, 0.25, 0.6193]], "relaxed_in": "r²SCAN", "starting_structure": "a calculated one from the Alexandria database"}, "values": {"mean_charges_e": {"Sr": 1.28, "Ag": -1.28}, "mean_basin_volumes_Å3": {"Sr": 23.5, "Ag": 39.6}}, "ground_state": {"method": "r²SCAN", "program": "our DFT code", "energy_above_hull_meV_per_atom": 0, "magnetic_order": "none"}, "run_times": {"this_property": ["Our DFT code, r²SCAN single point with Bader charges (8 atoms, 360 k-points): 60 s on 4 vCPUs (Intel Xeon)."]}}